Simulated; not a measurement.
{"formula": "CdP4", "space_group": "P2_1/c", "property": "relaxed structure and ground state", "method": {"name": "LDA", "program": "dft", "in_general": "The crystal is relaxed with density functional theory in a plane-wave PAW code, using LDA, the local density approximation, with spin. DFT starts from a learned potential's guess (PET-MAD or PET-OMat) where that lies near the starting structure, and from the starting structure too where the guess goes far. A few collinear magnetic orders are tried wherever a moment survives, and the relaxation keeps the starting symmetry unless such an order lowers it. All this is at 0 K, for perfectly ordered crystals, without zero-point energy, spin–orbit coupling, a Hubbard U or long-range dispersion forces.", "caveats": ["Its PAW files were made for PBE, and in tests two programs' LDA formation energies typically differed by 0.01 eV per atom, and by 0.02 in oxides."]}, "structure": {"cell": {"a": 5.172, "b": 5.075, "c": 7.541, "beta": 99.34}, "sites": [["Cd", "2a", 0, 0, 0], ["P", "4e", 0.2567, 0.2099, 0.7529], ["P", "4e", 0.395, 0.6073, 0.0982]], "relaxed_in": "LDA", "starting_structure": "a measured one from the Crystallography Open Database", "before_relaxation": {"space_group": "P2_1/c", "cell": {"a": 5.27, "b": 5.19, "c": 7.66, "beta": 99.47}, "sites": [["Cd", "2a", 0, 0, 0], ["P", "4e", 0.259, 0.205, 0.75], ["P", "4e", 0.398, 0.603, 0.097]]}}, "values": {"volume_Å3_per_atom": 19.53, "density_g_per_cm3": 4.02, "formation_energy_eV_per_atom": -0.078, "band_gap_eV": 0.06, "least_direct_gap_eV": 0.24, "magnetic_order": "none"}, "measured": ["Measured at an unlisted temperature: a = 5.270 Å, b = 5.190 Å, c = 7.660 Å and β = 99.47° (Krebs et al., Zeitschrift für anorganische und allgemeine Chemie 285, 15, 1956; COD 1537549). The relaxed volume is 5.5% smaller. In the measured cell, the relaxed fractional coordinates put every atom within 0.04 Å of its measured place."], "notes_on_the_results": {"notes": ["Relaxed CdP₄: space group P2_1/c, 10 atoms in the primitive cell, 19.53 Å³ per atom, 4.02 g/cm³", "Neighbours: Cd has 6 P (2 at 2.60, 2 at 2.68 and 2 at 2.86 Å) [CdP₆ octahedron, uneven bonds, angles 87 to 93°]. P1 has 2 P at 2.17 and 2.18 Å (106° apart) and 2 Cd at 2.60 and 2.68 Å. P2 has 3 P (1 at 2.17, 1 at 2.18 and 1 at 2.25 Å) and 1 Cd at 2.86 Å.", "Formation energy: −0.078 eV per atom, from hcp Cd (space group P6_3/mmc) and black P (space group Cmce; measured enthalpies usually start from red P or else from white P, which lies higher).", "Magnetism: no moments survive from a start with parallel spins.", "Band gap (LDA): 0.06 eV, indirect, from Γ to a point near k = (0.11, 0, −0.19). At their nearest, the two edges' k-points lie 0.19 Å⁻¹ apart. The least direct gap is 0.24 eV, at a point near k = (0.04, 0, −0.01). Here k is in the reciprocal axes of the conventional cell."]}, "run_times": {"this_calculation": ["LDA single point, 5 runs (10 atoms): from 2 s (60 k-points, light settings) to 10 s (200 k-points) on 4 vCPUs, summing to 38 s.", "LDA relaxation (10 atoms, 90 k-points, 7 steps): 40 s on 4 vCPUs (Intel Xeon).", "LDA single point with band energies (10 atoms, 120 k-points, bands at 217 k-points): 4 s on 16 vCPUs (AMD EPYC).", "LDA single point with band energies, 3 runs (10 atoms, 120 k-points): from 5 s (bands at 15 k-points) to 9 s (bands at 10 k-points) on 4 vCPUs, summing to 19 s.", "Together these used 7.5 vCPU-minutes."]}}